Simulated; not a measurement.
{"formula": "ZnCrSF5", "space_group": "P1", "property": "effective masses", "method": {"name": "r²SCAN+U without spin–orbit coupling or phonons, as the bare bands' conductivity masses, averaged over each edge's carriers at 300 K", "program": "The DFT code and BoltzTraP2 26.3.1"}, "notes": ["A carrier's mass is the harmonic mean over directions.", "The distance to the next band is the least at one k-point, among the states within 0.1 eV of the edge.", "A density-of-states mass is that of one band with both spins which would hold as many carriers.", "The moments are held in their order, which a real crystal may have lost at 300 K. Another order, even of nearly the same energy, can halve or double a heavy mass.", "Values are capped at 50 mₑ. A heavier mass is only rough, and the interpolation's noise can make it far too light.", "These masses can depend strongly on the U, and with the same U two codes differed by a quarter in one of our tests. Real carriers in such a crystal may hop as small polarons, which are left out.", "Coordinates of k are in the reciprocal axes of the conventional cell.", "The remaining notes are on the crystal's structure and ground state.", "In our tests on five chlorides and bromides, the gap in r²SCAN with a U was up to 1.5 eV too narrow. We have tested no fluoride, whose gap may be several eV too narrow.", "r²SCAN+U can choose the wrong magnetic order, or give one to a crystal that really has none."], "caution": "Some of these results are doubtful; see the notes after them.", "values": {"electron_mass_mₑ": 14, "electron_masses_by_direction_mₑ": {"at 11° from [01−1]": 7.1, "at 6° from [1−1−1]": 26, "at 14° from [110]": 28}, "electron_density_of_states_mass_mₑ": 8.4, "effective_density_of_conduction_states_at_300_K_per_cm3": 6.2e+20, "conduction_bottom_at": "zone-boundary point k = (0.5, 0.5, 0.5)", "distance_to_the_next_conduction_band_of_its_spin_eV": 1.3, "distance_to_the_conduction_bottom_of_the_other_spin_eV": 0.02, "hole_mass_mₑ": 16, "hole_masses_by_direction_mₑ": {"along [101]": 9.8, "at 10° from [10−1]": 14, "at 5° from the normal to the ac plane": "over 50"}, "hole_density_of_states_mass_mₑ": 10, "effective_density_of_valence_states_at_300_K_per_cm3": 8.1e+20, "valence_top_at": "zone-boundary point k = (0, 0.5, 0)", "distance_to_the_next_valence_band_of_its_spin_eV": 0.71, "distance_to_the_valence_top_of_the_other_spin_eV": 0.0}, "structure": {"cell": {"a": 6.148, "b": 6.894, "c": 7.156, "alpha": 62.41, "beta": 79.26, "gamma": 95.75}, "sites": [["Zn", "1a", 0, 0, 0], ["Zn", "1a", 0.4246, 0.3697, 0.3742], ["Cr", "1a", 0.9195, 0.4895, -0.0137], ["Cr", "1a", 0.9191, 0.4747, 0.4943], ["S", "1a", 0.2342, 0.0715, 0.3584], ["S", "1a", 0.3343, 0.177, 0.0483], ["F", "1a", 0.2426, 0.5816, 0.3863], ["F", "1a", 0.2197, 0.4447, 0.8927], ["F", "1a", 0.6333, 0.5423, 0.0818], ["F", "1a", 0.5989, 0.3447, 0.5787], ["F", "1a", 0.8579, 0.7472, 0.2931], ["F", "1a", 0.8826, 0.5793, 0.7012], ["F", "1a", 0.8085, 0.1845, 0.0739], ["F", "1a", 1.063, 0.7872, -0.1019], ["F", "1a", 0.9484, 0.3821, 0.2781], ["F", "1a", 0.9916, 0.2019, 0.692]], "relaxed_in": "r²SCAN+U (U = 1 eV on Cr)", "starting_structure": "a calculated one from the Alexandria database"}, "ground_state": {"method": "r²SCAN+U", "program": "dft", "energy_above_hull_meV_per_atom": 175, "magnetic_order": "ferrimagnetic"}, "notes_on_the_results": {"notes": ["Holes, whose edge lies at the zone-boundary point k = (0, 0.5, 0): 9.84 mₑ along [101], 14.1 at 10° from [10−1] and 68 at 5° from the normal to the ac plane, with a harmonic mean of 16.0. Their density-of-states mass, that of one band with both spins which would hold as many carriers as all their valleys do, is 10.1 mₑ. At the edge's own wavevector, the next band of its spin lies 0.93 eV lower. Among the states within 0.1 eV of the edge, that vertical distance falls to about 0.71 eV. The other spin's edge lies at about the same level.", "The remaining notes are on the crystal's structure and ground state.", "The crystal's relaxation moved far from the starting structure.", "Its opposed Cr moments are equal, as in an antiferromagnet, and it counts as ferrimagnetic only because no symmetry relates their sites."], "on_the_method": {"known_error": "We have no test on magnets or on bands as narrow as its electrons' and holes', whose masses depend strongly on the functional and the U, and whose real carriers often hop as small polarons."}}, "run_times": {"this_property": ["r²SCAN+U single point with band energies, 4 runs (16 atoms, 180 k-points, spin-polarised): from 55 s (bands at 106 k-points) to 90 s (bands at 269 k-points) on 16 vCPUs (AMD EPYC), summing to 4.5 min.", "BoltzTraP2, band interpolation and Boltzmann transport (16 atoms, 4 bands, 335 irreducible k-points): 4 s on 4 vCPUs (Intel Xeon).", "Together these used 71 vCPU-minutes."]}}